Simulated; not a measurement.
{"formula": "FeCo5Ga6", "space_group": "Immm", "property": "relaxed structure and formation energy", "method": {"name": "r²SCAN", "program": "dft", "known_error": "On magnetic metals in our tests, it missed measured formation enthalpies by 0.08 eV per atom and volumes by 2% on average. Its competing phases and elements may have used one too. Put on one zero, their energies agreed within 0.13 meV per atom in nine of ten, but about one magnetic run in fifty ended in another state."}, "notes": ["A learned potential took the relaxation's first steps, and DFT finished it. No distortion of lower symmetry was looked for, except any that an order of spins or orbitals brings, so the crystal may be unstable against one.", "The hull is built from a list of measured and predicted phases of these elements, in the same method. Most of those were relaxed by a learned potential and then loosely by DFT, which in a few left the potential's cell as it was.", "In our tests the cohesive energies of 22 transition metals missed by 0.4 eV per atom on average, and a compound carries its elements' errors in proportion.", "The states at the Fermi level are averaged over about 0.1 eV.", "A label such as Co1 counts that element's sites, in the structure's order.", "The formation energy is relative to ferromagnetic bcc Fe, ferromagnetic fcc Co (lower in r²SCAN than its usual form) and α-Ga.", "Our list of phases has no other structure of this formula, so none was compared.", "r²SCAN puts the magnetic metals Cr, Fe and Co too low in energy beside many of their compounds, so one that has been made can seem unstable, most of all where that element is among its competing phases. In our tests, the formation energies of CoSb, Co₂P, Zr₂Co, HfCo₂, FeGe, FeSi and Cr₃Si lay about 0.1 to 0.2 eV per atom above measured ones, but those of Pt's alloys with Cr or Fe (CrPt₃, FePt, FePt₃ and Fe₃Pt) lay about as far below.", "r²SCAN can give a metal moments that are too large, or that the real one lacks, and can choose the wrong order."], "structure": {"cell": {"a": 3.999, "b": 5.881, "c": 12.001}, "sites": [["Fe", "2a", 0, 0, 0], ["Co", "2d", 0.5, 0, 0.5], ["Co", "4i", 0, 0, 0.3329], ["Co", "4j", 0.5, 0, 0.1689], ["Ga", "4h", 0, 0.2492, 0.5], ["Ga", "8l", 0, 0.2504, 0.1661]], "relaxed_in": "r²SCAN", "before_relaxation": {"source": "a calculated one from the Alexandria database", "space_group": "Immm", "cell": {"a": 4.069, "b": 5.766, "c": 12.211}, "sites": [["Fe", "2a", 0, 0, 0], ["Co", "2d", 0.5, 0, 0.5], ["Co", "4i", 0, 0, 0.3329], ["Co", "4j", 0.5, 0, 0.1687], ["Ga", "4h", 0, 0.2515, 0.5], ["Ga", "8l", 0, 0.2492, 0.166]]}}, "values": {"formation_energy_eV_per_atom": -0.144, "energy_above_hull_meV_per_atom": 73, "cohesive_energy_eV_per_atom": 3.92, "band_gap_eV": 0.0, "states_at_fermi_level_per_eV_per_atom": 0.3, "unenhanced_sommerfeld_coefficient_mJ_per_K2_per_mol_of_atoms": 0.72, "density_g_per_cm3": 9.05, "volume_Å3_per_atom": 11.76, "magnetic_order": "antiferromagnetic", "kind_of_order_is_decided_in_this_method": true, "net_moment_μB_per_formula_unit": 0.0, "dimensions_of_bonding": 3, "is_polar": false, "nearest_neighbours_Å": {"Co–Ga": 2.46, "Fe–Ga": 2.48}, "neighbours": {"Fe": "8 Ga at 2.48 Å and 4 Co at 2.85 Å", "Co1": "8 Ga at 2.48 Å and 4 Co at 2.83 Å", "Co2": "8 Ga (6 at 2.48 and 2 at 2.49 Å) and 4 Co (2 at 2.81 and 2 at 2.83 Å)", "Co3": "8 Ga (2 at 2.46, 4 at 2.48 and 2 at 2.51 Å), 2 Co at 2.81 Å and 2 Fe at 2.85 Å", "Ga1": "6 Co (4 at 2.48 and 2 at 2.51 Å), 2 Fe at 2.48 Å and 4 Ga at 2.82 Å", "Ga2": "7 Co (1 at 2.46, 5 at 2.48 and 1 at 2.49 Å), 1 Fe at 2.48 Å and 4 Ga (2 at 2.82 and 2 at 2.84 Å)"}, "shortest_distances_of_other_pairs_Å": {"Fe–Fe": 4.0}, "lowest_mixture_of_other_formulas": [{"formula": "CoGa2", "space_group": "P4/mmm", "share_of_atoms": 0.5, "formation_energy_eV_per_atom": -0.204, "structure_is_by_analogy": true}, {"formula": "Co2FeGa", "space_group": "Fm-3m", "share_of_atoms": 0.333, "formation_energy_eV_per_atom": -0.252, "structure_is_from": "the Materials Project"}, {"formula": "CoGa", "space_group": "Pm-3m", "share_of_atoms": 0.167, "formation_energy_eV_per_atom": -0.189, "structure_is_from": "the Materials Project"}], "energy_above_that_mixture_meV_per_atom": 73}, "notes_on_the_results": {"notes": ["The relaxed crystal is itself among the listed phases, one from Alexandria."]}, "run_times": {"relaxation_and_ground_state": ["The learned potential PET-OMat, first guess at the structure, which DFT may not use (12 atoms): 9 s on 4 vCPUs (Intel Xeon).", "r²SCAN single point, 4 runs: from 13 s (12 atoms, 320 k-points, light settings) to 76 s (24 atoms, 324 k-points, spin-polarised) on 4 vCPUs (AMD EPYC), summing to 2.6 min.", "r²SCAN single point, 22 runs (spin-polarised): from 9 s (12 atoms, 320 k-points, light settings) to 69 s (24 atoms, 216 k-points, light settings) on 16 vCPUs (AMD EPYC), summing to 9.1 min.", "r²SCAN relaxation, with its SCF unconverged, 2 runs (spin-polarised): 69 s (12 atoms, 243 k-points) and 1.8 min (24 atoms, 135 k-points) on 16 vCPUs (AMD EPYC).", "r²SCAN relaxation, 2 runs (spin-polarised): 5.2 min (12 atoms, 243 k-points, 6 steps) and 7.1 min (24 atoms, 135 k-points, 7 steps) on 16 vCPUs (AMD EPYC).", "r²SCAN relaxation (24 atoms, 135 k-points, spin-polarised, 8 steps): 26 min on 32 vCPUs (Intel Xeon).", "r²SCAN single point, 28 runs (spin-polarised, light settings): from 41 s (12 atoms, 320 k-points) to 21 min (24 atoms, 240 k-points) on 16 vCPUs, summing to 1.9 h.", "r²SCAN single point (24 atoms, 160 k-points, spin-polarised, light settings): 3.8 min on 32 vCPUs (AMD EPYC).", "r²SCAN relaxation, 4 runs (spin-polarised): from 19 s (24 atoms, 135 k-points, 2 steps) to 35 s (24 atoms, 140 k-points, 5 steps) on 16 vCPUs (AMD EPYC), summing to 1.9 min.", "r²SCAN single point with band energies (24 atoms, 324 k-points, bands at 156 k-points, spin-polarised): 5 s on one H100 GPU.", "Together these used 54 vCPU-hours and 5 s of an H100."]}}